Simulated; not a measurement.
{"formula": "BaIr2GaGe", "space_group": "I4mm", "property": "electric field gradients and quadrupole couplings", "method": {"name": "r²SCAN", "program": "dft", "known_error": "These runs use's own PAW data, which differ from the ground state's."}, "notes": ["The gradients are for atoms at rest. Vzz is the tensor's principal value of largest size. A coupling is the size of eQVzz/h, for the isotope's tabulated quadrupole moment Q (Stone, IAEA, INDC(NDS)-0833, 2021).", "Spin–orbit coupling is left out, which can move the gradients at and beside Ir. In our tests it moved some heavy elements' by next to nothing, and Bi's in Bi₂Se₃ by over half."], "caution": "Some of these results are doubtful; see the notes after them.", "structure": {"cell": {"a": 4.292, "c": 11.311}, "sites": [["Ba", "2a", 0, 0, 0], ["Ir", "4b", 0, 0.5, 0.2472], ["Ga", "2a", 0, 0, 0.3559], ["Ge", "2a", 0, 0, 0.6436]], "relaxed_in": "r²SCAN", "starting_structure": "a calculated one from the Open Quantum Materials Database"}, "values": {"sites": {"Ba": {"Vzz_1e21_V_per_m2": -17.8, "asymmetry": 0.0, "isotope": "137Ba", "quadrupole_coupling_size_MHz": 101, "highest_NQR_line_MHz": 50.7}, "Ir": {"Vzz_1e21_V_per_m2": 13.1, "asymmetry": 0.1, "Vzz_axis": "along c", "isotope": "191Ir", "quadrupole_coupling_size_MHz": 259, "highest_NQR_line_MHz": 130}, "Ga": {"Vzz_1e21_V_per_m2": 6.03, "asymmetry": 0.0, "isotope": "69Ga", "quadrupole_coupling_size_MHz": 24.9, "highest_NQR_line_MHz": 12.5}, "Ge": {"Vzz_1e21_V_per_m2": 4.78, "asymmetry": 0.0, "isotope": "73Ge", "quadrupole_coupling_size_MHz": 22.7, "highest_NQR_line_MHz": 3.78}}}, "ground_state": {"method": "r²SCAN", "program": "dft", "energy_above_hull_meV_per_atom": 25, "magnetic_order": "none"}, "notes_on_the_results": {"notes": ["By Löwdin's projections in the DFT code, Ir's d orbitals hold 8.10 electrons, and dxy + dx²−y² − (dxz + dyz)/2 − dz² is −0.22, with z along the axis of Vzz. These counts move charge from anions to cations, so they compare only between sites with like neighbours, and to about 0.03 electron. A positive imbalance makes Vzz more positive, but uneven p orbitals, which aren't counted, often outweigh it.", "The gradient at Ir is less sure than the known error says.", "At Ba, Ga and Ge, a coarser mesh of k-points may change the gradient by up to a quarter, or by 0.04 × 10²¹ V/m² where it is small."]}, "run_times": {"this_property": ["r²SCAN single point with electric field gradients (5 atoms, 4,000 k-points): 38 s on 4 vCPUs (Intel Xeon).", "r²SCAN single point with electric field gradients on a coarser k-mesh as a check (5 atoms, 1,944 k-points): 33 s on 4 vCPUs (Intel Xeon).", "r²SCAN single point (5 atoms, 864 k-points): 20 s on 4 vCPUs (AMD EPYC).", "Together these used 6.1 vCPU-minutes."]}}